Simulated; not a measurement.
{"material": "amorphous Zr₀.₉Al₀.₁O₁.₉₅ on monolayer WSe₂", "family": "amorphous insulators on monolayer channels", "design": {"channel": "WSe2", "host": "Zr", "guest": "Al", "share": 0.1, "nitrogen": 0}, "what": "one periodic stack of amorphous Zr₀.₉Al₀.₁O₁.₉₅ and monolayer WSe₂, with two interfaces", "formula": "Al4W12Zr36H8O82Se24", "method": "A stack is periodic, with one perfect trigonal prismatic sheet of 12 formula units between the two faces of a film of the insulator. The film was melted and quenched alone by the learned potential PET-MAD, with every mass set to 25 u, and four hydrogens on each face, which extra anions balance (two H₂O in an oxide). Restraints kept it within 21 Å, the anions apart, and each hydrogen on an anion near its face. That potential, with D3's dispersion, laid the sheet on the film and set the stack's height. Then r²SCAN+rVV10 relaxed its atoms for up to about eight steps at Γ, and r²SCAN at one other k-point lined up the sheet and the film's middle by the potentials at their atoms. The insulator's edges are medians over 6 cells of the glass alone, which PET-MAD quenched and r²SCAN relaxed. They are from PBE0 with 1/ε∞ of exact exchange, in one snapshot of PET-MAD's zero-point and 300 K vibrations. The sheet is cut from the 2H crystal, as r²SCAN+rVV10 relaxes that. Its edges are the free sheet's in HSE06, each moved as spin–orbit coupling moves r²SCAN's. The code is our DFT code, but for the crystal, the spin–orbit shifts and the glass's ε∞, which are VASP's.", "check_against_measurements": {"summary": "This method failed its check, against 20 barriers for holes by photoemission on MoS₂ and WS₂ of one or more layers. A change of insulator was 1.31 eV off (root mean square), where 0.5 was allowed and predicting no change gives 1.28. The values were 1.0 eV off, and the worst, one each of TiO₂ and ZnO, 2.5 eV. Three changes of channel on silica were 0.95 eV off, against 0.57. Six conduction edges by internal photoemission were from 0.4 eV too low to 1.4 eV too high. These figures are from before hydrogen was tethered to the anions in the melt. The channel's gap, which the barrier for electrons subtracts, is unchecked, as are the density, the permittivity and the bonds.", "properties": {}}, "caveats": ["The barriers rest on the dipoles of the film's faces, which the potential and the assumed amount of hydrogen set, and the standard errors leave that out. The potential feels no long-range field, and nothing keeps a film unpolarised. So a stack's barriers are for the film's middle, between faces whose own can differ by 2 eV. An insulator that is grown on a sheet may meet it quite differently, and its screening of the sheet's gap isn't included.", "A stack has a gap if r²SCAN gives it over 0.3 eV at its one k-point. The others are averaged in, and the mean is unsound if they are the majority.", "By our own rule, a cell is partly crystallised if its cations' strongest Bragg peak is over half a perfect crystal's. Glassy ones have 0.15 to 0.4 of it, and some lie between.", "The hybrid's gaps of these glasses can miss those of real films by about 2 eV either way. Silica's is 9.9 eV against a measured 8.9 (Afanas'ev and Stesmans, 2000).", "The quick quench leaves defects in some films, such as molecules of water, or silicon with under four anions."], "this_stack": {"electron_barrier_ev": 1.485, "hole_barrier_ev": 2.398, "r2scan_gap_at_one_k_point_ev": 2.24}, "mean_of_all_stacks": {"electron_barrier_ev": 1.138, "hole_barrier_ev": 2.744, "percent_with_a_gap": 100.0}, "partly_crystallised": false, "strongest_bragg_peak_of_the_cations": 0.238, "closest_pair_across_without_hydrogen": {"atoms": "Se–O", "angstrom": 2.81}, "hydrogens_on_no_anion": 0, "oxygens_with_two_or_more_hydrogens": 0, "quench_ps": 13.8, "structure_from_learned_potential": {"lattice_angstrom": [[11.424, 0.0, 0.0], [-5.712, 9.894, 0.0], [0.0, 0.0, 22.72]], "sites_fractional": [["W", 0.1356, 0.6484, 0.0674], ["Se", 0.8017, 0.3129, 0.9944], ["Se", 0.8018, 0.3154, 0.1409], ["W", 0.3013, 0.9817, 0.0683], ["Se", 0.9691, 0.6491, 0.9942], ["Se", 0.9665, 0.6478, 0.1386], ["W", 0.1338, 0.1467, 0.0704], ["Se", 0.8023, 0.8164, 0.9944], ["Se", 0.8014, 0.8143, 0.1411], ["W", 0.3011, 0.4813, 0.0685], ["Se", 0.9697, 0.148, 0.9962], ["Se", 0.9671, 0.1491, 0.1426], ["W", 0.4689, 0.8162, 0.068], ["Se", 0.1352, 0.4807, 0.9949], ["Se", 0.1351, 0.4829, 0.1413], ["W", 0.4679, 0.3142, 0.0683], ["Se", 0.1358, 0.9836, 0.9952], ["Se", 0.1347, 0.9796, 0.1425], ["W", 0.6365, 0.6491, 0.0674], ["Se", 0.2977, 0.3112, 0.9975], ["Se", 0.3032, 0.3162, 0.1423], ["W", 0.8021, 0.9817, 0.0687], ["Se", 0.4679, 0.6481, 0.9952], ["Se", 0.4702, 0.6498, 0.14], ["W", 0.6353, 0.1481, 0.0681], ["Se", 0.3023, 0.8156, 0.9946], ["Se", 0.3015, 0.8151, 0.1411], ["W", 0.8017, 0.48, 0.0668], ["Se", 0.4678, 0.1479, 0.9952], ["Se", 0.4687, 0.1483, 0.1414], ["W", 0.9687, 0.8167, 0.0675], ["Se", 0.6346, 0.4805, 0.9944], ["Se", 0.6373, 0.4819, 0.1399], ["W", 0.9684, 0.3152, 0.0684], ["Se", 0.6361, 0.9818, 0.9951], ["Se", 0.6351, 0.9818, 0.1415], ["O", 0.8553, 0.5559, 0.3661], ["Zr", 0.9567, 0.4811, 0.3179], ["O", 0.5713, 0.4493, 0.5572], ["O", 0.2615, 0.1196, 0.3885], ["Zr", 0.0115, 0.1978, 0.3139], ["Zr", 0.1515, 0.8705, 0.6139], ["Zr", 0.5842, 0.8727, 0.653], ["Zr", 0.0915, 0.8593, 0.7847], ["O", 0.7483, 0.4367, 0.4709], ["Zr", 0.4892, 0.0751, 0.7746], ["O", 0.3506, 0.6775, 0.2604], ["O", 0.9301, 0.7957, 0.6384], ["Zr", 0.5993, 0.9433, 0.3772], ["O", 0.9246, 0.4592, 0.8661], ["O", 0.4851, 0.3015, 0.3271], ["O", 0.0792, 0.9209, 0.5429], ["Zr", 0.4302, 0.1037, 0.3574], ["O", 0.4007, 0.742, 0.6851], ["O", 0.8964, 0.5423, 0.6349], ["O", 0.8166, 0.0504, 0.7992], ["O", 0.6857, 0.837, 0.4234], ["O", 0.7265, 0.6107, 0.7013], ["Zr", 0.2719, 0.7665, 0.3045], ["O", 0.7927, 0.9647, 0.6357], ["O", 0.6348, 0.8237, 0.7388], ["Zr", 0.7548, 0.4542, 0.5647], ["O", 0.0465, 0.438, 0.6623], ["O", 0.1312, 0.5004, 0.4837], ["Zr", 0.8824, 0.0141, 0.4486], ["O", 0.9414, 0.988, 0.282], ["O", 0.2444, 0.5271, 0.7528], ["Zr", 0.8277, 0.1219, 0.577], ["O", 0.3962, 0.5271, 0.3512], ["Zr", 0.7543, 0.4015, 0.8211], ["O", 0.2894, 0.021, 0.7775], ["Zr", 0.0014, 0.1871, 0.7787], ["O", 0.1256, 0.7229, 0.8209], ["O", 0.8864, 0.1955, 0.4773], ["O", 0.5927, 0.2212, 0.5449], ["O", 0.3112, 0.0976, 0.5086], ["O", 0.1284, 0.6986, 0.5785], ["O", 0.0651, 0.7404, 0.4523], ["Zr", 0.2358, 0.7071, 0.45], ["O", 0.4387, 0.408, 0.4357], ["O", 0.355, 0.8056, 0.5155], ["O", 0.1544, 0.6277, 0.3634], ["Zr", 0.151, 0.1379, 0.5607], ["O", 0.1961, 0.2515, 0.2894], ["O", 0.7694, 0.197, 0.6455], ["Zr", 0.4255, 0.7326, 0.7694], ["O", 0.4236, 0.433, 0.8939], ["O", 0.8896, 0.7848, 0.8002], ["O", 0.0771, 0.0939, 0.4737], ["O", 0.4556, 0.9028, 0.808], ["O", 0.0875, 0.7882, 0.7048], ["Al", 0.0284, 0.348, 0.4423], ["O", 0.4577, 0.6099, 0.5066], ["O", 0.1817, 0.0698, 0.641], ["O", 0.6004, 0.7118, 0.6112], ["O", 0.6157, 0.0315, 0.4605], ["O", 0.1478, 0.2722, 0.7098], ["O", 0.5272, 0.5344, 0.2555], ["O", 0.3817, 0.323, 0.7731], ["O", 0.6538, 0.4971, 0.8034], ["Zr", 0.8547, 0.3723, 0.6903], ["Zr", 0.8561, 0.6441, 0.4428], ["Zr", 0.7229, 0.2442, 0.44], ["O", 0.4431, 0.1846, 0.6987], ["O", 0.1262, 0.3057, 0.8404], ["O", 0.6861, 0.6255, 0.3904], ["O", 0.936, 0.866, 0.4116], ["Zr", 0.6861, 0.5036, 0.3102], ["Zr", 0.3169, 0.3156, 0.3607], ["O", 0.8111, 0.6588, 0.531], ["Zr", 0.1501, 0.9593, 0.4518], ["O", 0.3612, 0.9903, 0.6007], ["O", 0.6482, 0.1537, 0.3621], ["O", 0.272, 0.5999, 0.8522], ["Zr", 0.5588, 0.3994, 0.7141], ["O", 0.4536, 0.9399, 0.3242], ["O", 0.3165, 0.9307, 0.4279], ["Zr", 0.2472, 0.1585, 0.7213], ["O", 0.2572, 0.4988, 0.611], ["Zr", 0.4376, 0.5174, 0.5844], ["O", 0.6622, 0.3558, 0.647], ["Zr", 0.4622, 0.299, 0.498], ["O", 0.6771, 0.2811, 0.7517], ["Al", 0.9064, 0.6596, 0.6887], ["Al", 0.1956, 0.4378, 0.6839], ["O", 0.8893, 0.3782, 0.5541], ["Zr", 0.7026, 0.699, 0.7727], ["Zr", 0.5525, 0.1401, 0.6337], ["Zr", 0.4461, 0.0028, 0.5109], ["O", 0.2575, 0.9531, 0.2994], ["O", 0.3151, 0.3165, 0.549], ["O", 0.9021, 0.5369, 0.7523], ["Zr", 0.3244, 0.4329, 0.8229], ["O", 0.5467, 0.016, 0.7012], ["O", 0.8183, 0.9493, 0.5289], ["O", 0.9793, 0.333, 0.28], ["O", 0.0768, 0.6605, 0.2649], ["O", 0.1076, 0.2872, 0.3925], ["O", 0.8292, 0.0423, 0.3629], ["O", 0.5031, 0.6179, 0.8036], ["O", 0.0806, 0.0504, 0.7708], ["O", 0.5161, 0.194, 0.4378], ["O", 0.4194, 0.7528, 0.4043], ["O", 0.7879, 0.4338, 0.2699], ["O", 0.9493, 0.3363, 0.7636], ["O", 0.9115, 0.3658, 0.3973], ["Al", 0.465, 0.6367, 0.2896], ["Zr", 0.7929, 0.8235, 0.3381], ["Zr", 0.0726, 0.5299, 0.8081], ["O", 0.0247, 0.2025, 0.5833], ["O", 0.441, 0.4396, 0.6681], ["Zr", 0.7972, 0.8029, 0.5867], ["O", 0.7897, 0.694, 0.2814], ["O", 0.5934, 0.9979, 0.5834], ["O", 0.5879, 0.2085, 0.8524], ["O", 0.6069, 0.7918, 0.3138], ["Zr", 0.5125, 0.633, 0.4256], ["Zr", 0.0838, 0.5109, 0.5769], ["H", 0.0367, 0.6752, 0.2302], ["H", 0.9768, 0.9671, 0.2475], ["H", 0.1788, 0.9622, 0.2945], ["H", 0.4536, 0.4497, 0.2412], ["H", 0.2893, 0.6461, 0.8895], ["H", 0.5521, 0.182, 0.8918], ["H", 0.7422, 0.9775, 0.7775], ["H", 0.5195, 0.4781, 0.8867]]}, "structure_after_r2scan": {"lattice_angstrom": [[11.424, 0.0, 0.0], [-5.712, 9.894, 0.0], [0.0, 0.0, 22.72]], "sites_fractional": [["W", 0.1117, 0.6235, 0.0658], ["Se", 0.7777, 0.2882, 0.9923], ["Se", 0.778, 0.2896, 0.1403], ["W", 0.2769, 0.9563, 0.0665], ["Se", 0.9444, 0.6237, 0.9923], ["Se", 0.9426, 0.6227, 0.1377], ["W", 0.1102, 0.1227, 0.0676], ["Se", 0.7777, 0.791, 0.9919], ["Se", 0.7764, 0.7892, 0.1397], ["W", 0.2769, 0.456, 0.066], ["Se", 0.9448, 0.1233, 0.9933], ["Se", 0.9431, 0.1239, 0.1404], ["W", 0.4447, 0.7912, 0.0665], ["Se", 0.111, 0.4565, 0.9923], ["Se", 0.1115, 0.4576, 0.14], ["W", 0.4436, 0.2898, 0.066], ["Se", 0.1109, 0.9576, 0.9929], ["Se", 0.1097, 0.9549, 0.1405], ["W", 0.6122, 0.6234, 0.0653], ["Se", 0.2739, 0.2866, 0.9938], ["Se", 0.2785, 0.291, 0.1405], ["W", 0.7769, 0.9563, 0.0664], ["Se", 0.4441, 0.6242, 0.9929], ["Se", 0.4456, 0.6234, 0.1382], ["W", 0.6117, 0.1231, 0.0665], ["Se", 0.2781, 0.7906, 0.9926], ["Se", 0.2776, 0.7905, 0.1399], ["W", 0.7778, 0.4544, 0.0657], ["Se", 0.444, 0.1229, 0.9931], ["Se", 0.4444, 0.1236, 0.1399], ["W", 0.9433, 0.7907, 0.0657], ["Se", 0.6125, 0.4552, 0.9927], ["Se", 0.6123, 0.4561, 0.1387], ["W", 0.9446, 0.2907, 0.0664], ["Se", 0.6111, 0.9568, 0.9926], ["Se", 0.6109, 0.9566, 0.1405], ["O", 0.8591, 0.556, 0.3681], ["Zr", 0.9622, 0.4902, 0.3159], ["O", 0.5801, 0.4584, 0.5566], ["O", 0.2686, 0.1275, 0.389], ["Zr", 0.0168, 0.2073, 0.3147], ["Zr", 0.1558, 0.8741, 0.6157], ["Zr", 0.597, 0.8841, 0.654], ["Zr", 0.1025, 0.8566, 0.7871], ["O", 0.7687, 0.4452, 0.4735], ["Zr", 0.4951, 0.0797, 0.7759], ["O", 0.3591, 0.6868, 0.2591], ["O", 0.9373, 0.8033, 0.6404], ["Zr", 0.6025, 0.9468, 0.3781], ["O", 0.9282, 0.4581, 0.8668], ["O", 0.4911, 0.3109, 0.3273], ["O", 0.0839, 0.9275, 0.5445], ["Zr", 0.4355, 0.109, 0.3573], ["O", 0.4132, 0.7483, 0.684], ["O", 0.8986, 0.5508, 0.6354], ["O", 0.8231, 0.0592, 0.8018], ["O", 0.6955, 0.8455, 0.4244], ["O", 0.7292, 0.6173, 0.702], ["Zr", 0.273, 0.7782, 0.2952], ["O", 0.8033, 0.9744, 0.6365], ["O", 0.6428, 0.8307, 0.7408], ["Zr", 0.7611, 0.461, 0.5658], ["O", 0.0559, 0.4479, 0.6629], ["O", 0.1337, 0.5099, 0.4821], ["Zr", 0.8897, 0.0227, 0.4496], ["O", 0.949, 0.9976, 0.284], ["O", 0.2563, 0.5334, 0.7522], ["Zr", 0.8377, 0.1391, 0.5769], ["O", 0.4033, 0.5359, 0.3522], ["Zr", 0.7618, 0.4063, 0.82], ["O", 0.2938, 0.0238, 0.7781], ["Zr", 0.0084, 0.1929, 0.7806], ["O", 0.1332, 0.7156, 0.8186], ["O", 0.8936, 0.207, 0.4777], ["O", 0.5953, 0.2285, 0.5458], ["O", 0.3173, 0.1028, 0.5093], ["O", 0.1326, 0.7018, 0.5813], ["O", 0.0731, 0.7506, 0.452], ["Zr", 0.2443, 0.718, 0.4469], ["O", 0.4438, 0.4147, 0.437], ["O", 0.3533, 0.8116, 0.5159], ["O", 0.1675, 0.6472, 0.3586], ["Zr", 0.1581, 0.1446, 0.5622], ["O", 0.2009, 0.2586, 0.2907], ["O", 0.7726, 0.1981, 0.6488], ["Zr", 0.4318, 0.7374, 0.7688], ["O", 0.4261, 0.4299, 0.8952], ["O", 0.9003, 0.7868, 0.7971], ["O", 0.0851, 0.1025, 0.4753], ["O", 0.4593, 0.9065, 0.8084], ["O", 0.0942, 0.7919, 0.7057], ["Al", 0.0342, 0.3562, 0.4416], ["O", 0.4627, 0.6162, 0.5078], ["O", 0.1868, 0.0755, 0.6424], ["O", 0.612, 0.7219, 0.6109], ["O", 0.6223, 0.0402, 0.4609], ["O", 0.1524, 0.2769, 0.7107], ["O", 0.5376, 0.546, 0.2572], ["O", 0.387, 0.3276, 0.7736], ["O", 0.6579, 0.5002, 0.8034], ["Zr", 0.8619, 0.3802, 0.689], ["Zr", 0.8643, 0.6516, 0.444], ["Zr", 0.7285, 0.2503, 0.4377], ["O", 0.4473, 0.1891, 0.6998], ["O", 0.1292, 0.333, 0.8392], ["O", 0.6947, 0.633, 0.3921], ["O", 0.9446, 0.8768, 0.4122], ["Zr", 0.692, 0.512, 0.3119], ["Zr", 0.3239, 0.3237, 0.361], ["O", 0.8182, 0.6668, 0.5313], ["Zr", 0.1574, 0.9684, 0.4521], ["O", 0.3665, 0.9965, 0.6014], ["O", 0.6496, 0.1555, 0.3607], ["O", 0.2874, 0.6076, 0.8531], ["Zr", 0.564, 0.4043, 0.7153], ["O", 0.4518, 0.9382, 0.326], ["O", 0.3256, 0.9416, 0.4277], ["Zr", 0.2511, 0.1615, 0.7231], ["O", 0.2646, 0.5044, 0.6111], ["Zr", 0.4482, 0.5274, 0.5856], ["O", 0.6664, 0.3608, 0.6474], ["Zr", 0.4672, 0.3045, 0.4992], ["O", 0.6823, 0.2837, 0.7512], ["Al", 0.91, 0.6656, 0.691], ["Al", 0.2026, 0.4429, 0.6841], ["O", 0.8944, 0.3746, 0.562], ["Zr", 0.7095, 0.7044, 0.774], ["Zr", 0.5574, 0.146, 0.6351], ["Zr", 0.4526, 0.0083, 0.5128], ["O", 0.2694, 0.9715, 0.2949], ["O", 0.3232, 0.323, 0.5509], ["O", 0.899, 0.5378, 0.7514], ["Zr", 0.3342, 0.44, 0.824], ["O", 0.5499, 0.0199, 0.7016], ["O", 0.825, 0.9619, 0.5295], ["O", 0.9882, 0.3436, 0.279], ["O", 0.0726, 0.6698, 0.2613], ["O", 0.1147, 0.2943, 0.3935], ["O", 0.8351, 0.0517, 0.3644], ["O", 0.5086, 0.6207, 0.8033], ["O", 0.0885, 0.0616, 0.7753], ["O", 0.5266, 0.2092, 0.4367], ["O", 0.4317, 0.7599, 0.4093], ["O", 0.7933, 0.4431, 0.2698], ["O", 0.9559, 0.3426, 0.7626], ["O", 0.9177, 0.3684, 0.3942], ["Al", 0.4712, 0.6453, 0.2906], ["Zr", 0.8016, 0.8339, 0.3392], ["Zr", 0.0828, 0.5194, 0.8133], ["O", 0.0335, 0.2126, 0.5841], ["O", 0.4479, 0.4465, 0.669], ["Zr", 0.8092, 0.8164, 0.5875], ["O", 0.8004, 0.7035, 0.2839], ["O", 0.6002, 0.0063, 0.5834], ["O", 0.5923, 0.2135, 0.8519], ["O", 0.6132, 0.7991, 0.3158], ["Zr", 0.5204, 0.6392, 0.4272], ["Zr", 0.0943, 0.5166, 0.5771], ["H", 0.018, 0.6844, 0.2331], ["H", 0.9856, 0.9771, 0.2498], ["H", 0.1955, 0.988, 0.2886], ["H", 0.4668, 0.4605, 0.2421], ["H", 0.3085, 0.658, 0.8894], ["H", 0.5602, 0.1846, 0.8915], ["H", 0.7496, 0.9837, 0.7808], ["H", 0.5212, 0.463, 0.8887]]}, "definitions": "The barrier for holes is the channel's valence edge less the insulator's, and that for electrons is the insulator's conduction edge less the channel's. By our own rule, the glass's valence edge passes over one filled level for every 20 anions, which in oxides usually puts it 0.2 to 0.7 eV under the highest, and with nitrogen can put it further. Its conduction edge passes over up to as many empty levels that are spread over fewer than ten atoms.", "run_times": ["r²SCAN and HSE06 on the channel in our DFT code, 2 runs (3 to 12 atoms): 24 to 45 s each on 16 vCPUs (AMD EPYC, Intel Xeon).", "melt, quench and vibrations of the glass with PET-MAD, 6 runs (103 atoms): 2,084 to 2,220 s each on 4 vCPUs (AMD EPYC).", "r²SCAN relaxation of the glass in our DFT code, 6 runs (103 atoms): 127 to 911 s each on 16 vCPUs (AMD EPYC, Intel Xeon).", "levels of the glass in our DFT code, once with HSE06 and twice with dielectric-dependent PBE0, 6 runs (103 atoms): 203 to 425 s each on 16 vCPUs (AMD EPYC, Intel Xeon).", "melt and quench of the film with PET-MAD, 16 runs (130 atoms): 946 to 2,653 s each on 4 vCPUs (AMD EPYC, Intel Xeon).", "relaxation of the sheet on the film with PET-MAD and D3, 16 runs (166 atoms): 270 to 628 s each on 4 vCPUs (AMD EPYC, Intel Xeon).", "r²SCAN+rVV10 relaxation of the stack in our DFT code, 16 runs (166 atoms): 73 to 210 s each on 16 vCPUs (AMD EPYC, Intel Xeon)."]}